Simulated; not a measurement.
{"formula": "BaTeS2O8", "space_group": "C2/m", "property": "orbital make-up of the electronic states", "method": {"name": "r²SCAN, with Löwdin's projections of the states", "program": "our DFT code", "known_error": "In our tests on 61 crystals, our DFT code and VASP agreed within 0.05 eV on a centre and 1 point on a share nine times in ten, but another choice of orbitals often changes a share by 10 to 60% of itself, and typically moves a centre by 0.1 eV, or by 0.3 for an early metal's d and 0.7 for a metal's p."}, "notes": ["Our DFT code projects the states on free atoms' orbitals, made orthogonal by Löwdin's method, and our own script averages over energy, so counts and shares are approximate.", "A shell's centre is the mean energy of the middle 80% of its filled states, over all its element's atoms, and its marks are the means around their 10% and 90% points. Its count includes its share of the bonds, so a formally empty shell has one too.", "What a shell has below the lowest energy that is counted, as in the 2s bands of N, O and F, is left out, so its count can be short.", "Energies are from the valence-band top, and states are counted down to −12 eV, or −17 for Ba 5p and Te 5s. A shell may have gaps between its marks, so its centre is a mean and needn't be a level. Weight in a distant band can pull a mark far out, and the centre too.", "The shares of the highest filled and the lowest empty state are means over any states that are degenerate with them. Those within 0.3 eV can differ, since a flatter band nearby can outweigh that state.", "The rest of the states lies in shells that aren't named, such as most elements' outer s, or in no orbital, as between the atoms. Most metals' empty p shells aren't projected on, so their neighbours' counts and shares take in part of that weight.", "The empty d shell of Ba is projected on for the shares, and not for the counts.", "The d shell of Ba is wide enough to take in part of the neighbours' states, so its weight in the filled states can be too high.", "These states are calculated without spin–orbit coupling, which would split Ba 5p and Te 5p.", "The remaining notes are on the crystal's structure and ground state.", "The gap in r²SCAN is typically 20 to 30% too narrow, by our tests."], "values": {"filled_shells": {"Ba 5p": {"electrons_per_atom": 6.0, "centre_eV": -12.58, "lower_mark_eV": -12.9, "upper_mark_eV": -11.6}, "Te 5s": {"electrons_per_atom": 1.9, "centre_eV": -9.7, "lower_mark_eV": -12.9, "upper_mark_eV": -2.8}, "Te 5p": {"electrons_per_atom": 2.9, "centre_eV": -2.25, "lower_mark_eV": -8.9, "upper_mark_eV": 0.0}, "S 3p": {"electrons_per_atom": 1.2, "centre_eV": -7.95, "lower_mark_eV": -9.0, "upper_mark_eV": -5.5}, "O 2p": {"electrons_per_atom": 4.8, "centre_eV": -4.76, "lower_mark_eV": -8.6, "upper_mark_eV": -2.5}}, "shares_within_0.3_eV_of_the_valence_band_top_percent": {"Te 5p": 84, "O 2p": 12, "Ba 5d": 1, "S 3p": 1, "the rest": 2}, "shares_within_0.3_eV_of_the_conduction_band_bottom_percent": {"Te 5p": 66, "O 2p": 15, "S 3p": 3, "Ba 5d": 1, "the rest": 15}, "shares_of_the_highest_filled_state_percent": {"Te 5p": 80, "O 2p": 15, "Ba 5d": 1, "S 3p": 1, "the rest": 2}, "shares_of_the_lowest_empty_state_percent": {"Te 5p": 63, "O 2p": 8, "S 3p": 4, "Ba 5d": 2, "the rest": 23}}, "structure": {"cell": {"a": 11.231, "b": 5.358, "c": 6.777, "beta": 119.8}, "sites": [["Ba", "2a", 0, 0, 0], ["Te", "2d", 0, 0.5, 0.5], ["S", "4i", 0.2058, 0, 0.6961], ["O", "4i", 0.1646, 0, 0.456], ["O", "4i", 0.3532, 0, 0.8507], ["O", "8j", 0.1434, 0.2216, 0.752]], "relaxed_in": "r²SCAN", "starting_structure": "a calculated one from the Alexandria database"}, "ground_state": {"method": "r²SCAN", "program": "our DFT code", "energy_above_hull_meV_per_atom": 90, "magnetic_order": "none"}, "notes_on_the_results": {"notes": ["The highest energy at which Ba 5p holds most of the states is −12.37 eV, with no empty range between that and the next filled states."]}, "run_times": {"this_property": ["Our DFT code, r²SCAN single point with density of states, 2 runs (12 atoms, 180 k-points, 1,440-point k-mesh for the density of states): 24 to 25 s each on 16 vCPUs (AMD EPYC).", "Of these, the runs added for the analysis of the shells (methods run: r²SCAN) used 6.4 vCPU-minutes.", "Of these, the runs added for the analysis of the band edges (methods run: r²SCAN) used 6.7 vCPU-minutes.", "A calculation may also rest on runs that weren't added for it."]}}